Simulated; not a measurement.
{"formula": "MnSn(BO3)2", "space_group": "R-3", "property": "lattice thermal conductivity", "of": {"temperature_K": 300}, "method": {"name": "the phonons' Boltzmann equation with three-phonon, four-phonon and isotope scattering but none by spins, and wave-like tunnelling between branches, on forces from r²SCAN+U", "program": "The DFT code, phono3py 4.13 and FourPhonon 1.3, with our own scripts for the force constants", "known_error": "In our test of r²SCAN near 300 K on 44 crystals that are bonded in three dimensions, it lay typically 13% above single crystals' measured values and 50% above polycrystals', and one in ten was off by a factor of 2. None of those was a metal or a magnet, or held hydrogen."}, "notes": ["The crystal is taken as perfectly ordered, and any mixing of its elements on one kind of site, as in a solid solution, would usually lower the conductivity, and greatly if their masses differ widely.", "The conductivity is a mean over directions, for the perfect lattice as it is at 0 K, whether or not that survives to this temperature.", "The force constants were fitted to the forces in 70 randomly displaced supercells, with Born charges found by perturbation theory with PBEsol+U, on the crystal as relaxed in that, with a U of 3.9 eV on Mn.", "The strongest bonds set the cubic forces' share, which says little of a loosely held atom.", "The carriers' medians are weighted by the heat that each mode carries, and that of the free path needn't be the product of the other two. These medians follow whichever modes still carry the heat, so more scattering can raise them.", "Branches are counted from the lowest at each wavevector.", "The phonons' mesh has 1,089 wavevectors, and a listed mode's share of the heat is that of all its equivalent wavevectors together. The modes nearest Γ also stand for the longer waves that the mesh misses, so their shares, and those of the lowest frequencies, depend on the mesh.", "Tunnelling between branches is in the conductivity, and is left out of the shares of the heat and of the medians.", "The grains' walls are taken to scatter every phonon. The values by axis within one grain have the bulk crystal's tunnelling.", "The heat capacity and the diffusivity too are the vibrations' alone.", "Wavevectors q are in the reciprocal axes of the conventional cell.", "The values leave out spin–orbit coupling.", "The remaining notes are on the crystal's structure and ground state.", "In our tests on oxides of divalent Mn or Ni, the gap in r²SCAN with a U was mostly too narrow, by up to 1.8 eV.", "r²SCAN+U can choose the wrong magnetic order, or give one to a crystal that really has none."], "structure": {"cell": {"a": 4.784, "c": 15.337}, "sites": [["Mn", "3a", 0, 0, 0], ["Sn", "3b", 0, 0, 0.5], ["B", "6c", 0, 0, 0.2449], ["O", "18f", 0.0132, 0.2941, 0.2459]], "relaxed_in": "r²SCAN+U (U = 1.7 eV on Mn)", "starting_structure": "a measured one from the Crystallography Open Database"}, "values": {"conductivity_W_per_m_K": 11, "conductivity_by_axis_W_per_m_K": {"a": 12, "b": 12, "c": 8.1}, "isotopically_pure_conductivity_W_per_m_K": 11, "conductivity_in_100_nm_grains_W_per_m_K": 6.8, "conductivity_by_axis_within_one_100_nm_grain_W_per_m_K": {"a": 7.9, "b": 7.9, "c": 4.5}, "frequency_below_which_heat_is_carried_in_100_nm_grains_cm-1": {"50%": 105, "90%": 237}, "percent_of_heat_by_the_lowest_three_branches_in_100_nm_grains": 78, "lattice_thermal_diffusivity_mm2_per_s": 4.2, "isochoric_heat_capacity_MJ_per_m3_K": 2.58, "heat_carriers": {"median_free_path_nm": 50, "median_speed_km_per_s": 3.6, "median_lifetime_ps": 11, "percent_of_heat_capacity_that_carries_half_the_heat": 1.0}, "frequency_below_which_heat_is_carried_cm-1": {"50%": 86, "90%": 197}, "percent_of_heat_by_frequency_cm-1": {"0 to 50": 21, "50 to 100": 40, "100 to 150": 25, "150 to 200": 5, "200 to 250": 4, "250 to 300": 3, "over 300": 3}, "percent_of_heat_by_branch": {"1": 24, "2": 32, "3": 29, "4": 2, "5": 2, "6": 1, "7 to 30": 9}, "modes_that_carry_the_most_heat": [{"branch": 3, "at": "q = (1/11, 0, 0)", "equivalent_wavevectors": 6, "frequency_cm-1": 60, "speed_km_per_s": 8.0, "lifetime_ps": 28, "percent_of_heat": 6.6}, {"branch": 2, "at": "q = (1/11, 0, 0)", "equivalent_wavevectors": 6, "frequency_cm-1": 33, "speed_km_per_s": 4.6, "lifetime_ps": 62, "percent_of_heat": 4.8}, {"branch": 3, "at": "q = (0, 0, 1/3)", "equivalent_wavevectors": 2, "frequency_cm-1": 44, "speed_km_per_s": 6.0, "lifetime_ps": 81, "percent_of_heat": 4.0}, {"branch": 2, "at": "q = (1/11, 0, 1/3)", "equivalent_wavevectors": 6, "frequency_cm-1": 38, "speed_km_per_s": 3.7, "lifetime_ps": 87, "percent_of_heat": 3.8}, {"branch": 1, "at": "q = (0, 1/11, 1/3)", "equivalent_wavevectors": 6, "frequency_cm-1": 40, "speed_km_per_s": 3.8, "lifetime_ps": 59, "percent_of_heat": 2.8}, {"branch": 3, "at": "q = (0, 1/11, 1/3)", "equivalent_wavevectors": 6, "frequency_cm-1": 68, "speed_km_per_s": 6.6, "lifetime_ps": 17, "percent_of_heat": 2.5}, {"branch": 1, "at": "q = (1/11, 0, 1/3)", "equivalent_wavevectors": 6, "frequency_cm-1": 36, "speed_km_per_s": 3.7, "lifetime_ps": 42, "percent_of_heat": 1.9}, {"branch": 3, "at": "q = (1/11, 1/11, 0)", "equivalent_wavevectors": 6, "frequency_cm-1": 101, "speed_km_per_s": 7.2, "lifetime_ps": 11, "percent_of_heat": 1.6}], "heat_capacity_weighted_anharmonic_linewidth_percent_of_frequency": 1.2, "cubic_forces_at_classical_thermal_displacements_percent_of_harmonic": 13, "four_phonon_percent_of_heat_carrying_phonons_scattering": 4, "tunnelling_percent_of_conductivity": 2}, "ground_state": {"method": "r²SCAN+U", "program": "dft", "energy_above_hull_meV_per_atom": 0, "magnetic_order": "antiferromagnetic"}, "notes_on_the_results": {"notes": ["The forces are those of the antiferromagnetic state that was calculated, at 0 K. Its spins then have less symmetry than the crystal, so the fit averages the force constants over their domains, and misses the harmonic forces by 0.6%. Heat that the spins carry is left out, and so is their scattering of phonons. That scattering would lower the lattice's part, above all where the spins are disordered. In our test at 300 K, MnF₂, MnO and MnTe, and NiO and Fe₂O₃ with a U, came out at 0.7 to 1.4 times their measured conductivities, but Cr₂O₃ at 3.4 times.", "The conductivity would be 4% higher without four-phonon scattering, and 1% higher in the relaxation-time approximation.", "Our own correction for the longest sound waves, which phono3py's mesh samples poorly, gives 13% of the conductivity.", "Tunnelling isn't calculated again for the mean values without four-phonon scattering, with one isotope of each element and in grains, but is held at 0.23 W/(m K).", "By the fitted force constants, the lowest optical mode at Γ is 174 cm⁻¹, moving the atoms mostly perpendicular to c, with 60% of its kinetic energy on Mn, 21% on O and 17% on Sn; and the lowest mode of the waves that double the cell, at q = (0, 0, 3/2), is 87 cm⁻¹, moving the atoms mostly perpendicular to c, with 59% of its kinetic energy on Sn and 33% on O.", "A separate calculation of its harmonic spectrum, by frozen waves, found no imaginary mode at its own wavevectors."]}, "run_times": {"this_property": ["Drawing of randomly displaced supercells: 2 s on 4 vCPUs (Intel Xeon).", "r²SCAN+U single point, 74 runs (spin-polarised): from 12 s (60 atoms, 6 k-points) to 88 s (100 atoms, 2×2×2 k-mesh) on 16 vCPUs, summing to 33 min.", "PBEsol+U single point (20 atoms, 48 k-points, spin-polarised): 11 s on 4 vCPUs (AMD EPYC).", "PBEsol+U single point (20 atoms, 200 k-points, spin-polarised): 13 s on 16 vCPUs (AMD EPYC).", "PBEsol+U relaxation (20 atoms, 48 k-points, spin-polarised, 6 steps): 9 s on 16 vCPUs (AMD EPYC).", "PBEsol+U single point with band energies, 2 runs (20 atoms, 200 k-points, spin-polarised): 21 s (bands at 186 k-points) and 21 s (bands at 22 k-points) on 16 vCPUs (AMD EPYC).", "PBEsol+U DFPT permittivity and Born charges with their ground state (20 atoms, 72 k-points, 288-point k-mesh for the field's response in a reduced basis, spin-polarised): 11 min on 16 vCPUs (AMD EPYC).", "phono3py and FourPhonon, phonon Boltzmann transport with three-phonon scattering and randomly sampled four-phonon processes, after a fit of force constants to given forces (10 atoms, 1,089 three-phonon q-points): 3.9 min on 16 vCPUs (AMD EPYC).", "Together these used 13 vCPU-hours."]}}